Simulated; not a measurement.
{"formula": "Hf2Cu2Al3", "space_group": "Cmcm", "property": "relaxed structure and formation energy", "method": {"name": "r²SCAN", "program": "dft", "known_error": "On alloys and other crystals with few anions or none in our tests, it missed measured formation enthalpies by 0.05 eV per atom and volumes by 1.5% on average. Its competing phases and elements may have used any of our builds. Put on one zero, their energies agreed within 0.13 meV per atom in nine of ten, but about one magnetic run in fifty ended in another state."}, "notes": ["A learned potential took the relaxation's first steps, and DFT finished it. No distortion of lower symmetry was looked for, except any that an order of spins or orbitals brings, so the crystal may be unstable against one.", "The values with spin–orbit coupling rest on a further run, with no atom moved. All the others leave it out.", "The hull is built from a list of measured and predicted phases of these elements, in the same method. Most of those were relaxed by a learned potential and then loosely by DFT, which in a few left the potential's cell as it was.", "In our tests the cohesive energies of 22 transition metals missed by 0.4 eV per atom on average, and a compound carries its elements' errors in proportion.", "The states at the Fermi level are averaged over about 0.1 eV.", "A label such as Hf1 counts that element's sites, in the structure's order.", "The formation energy is relative to hcp Hf, fcc Cu and fcc Al.", "Our list of phases has no other structure of this formula, so none was compared."], "structure": {"cell": {"a": 4.196, "b": 18.555, "c": 5.801}, "sites": [["Hf", "4c", 0, 0.0161, 0.25], ["Hf", "4c", 0, 0.8472, 0.25], ["Cu", "8f", 0, 0.2862, 0.0021], ["Al", "4c", 0, 0.1751, 0.25], ["Al", "8f", 0, 0.4226, 0.0121]], "relaxed_in": "r²SCAN", "before_relaxation": {"source": "a calculated one from the Alexandria database", "space_group": "Cmcm", "cell": {"a": 4.239, "b": 18.698, "c": 5.818}, "sites": [["Hf", "4c", 0, 0.0161, 0.25], ["Hf", "4c", 0, 0.8479, 0.25], ["Cu", "8f", 0, 0.2865, 0.002], ["Al", "4c", 0, 0.1745, 0.25], ["Al", "8f", 0, 0.4229, 0.0126]]}}, "values": {"formation_energy_eV_per_atom": -0.345, "energy_above_hull_meV_per_atom": 111, "cohesive_energy_eV_per_atom": 4.82, "band_gap_eV": 0.0, "states_at_fermi_level_per_eV_per_atom": 0.43, "unenhanced_sommerfeld_coefficient_mJ_per_K2_per_mol_of_atoms": 1.0, "density_g_per_cm3": 8.31, "volume_Å3_per_atom": 16.13, "magnetic_order": "none", "formation_energy_with_spin_orbit_eV_per_atom": -0.346, "band_gap_with_spin_orbit_eV": 0.0, "states_at_fermi_level_with_spin_orbit_per_eV_per_atom": 0.43, "dimensions_of_bonding": 3, "is_polar": false, "nearest_neighbours_Å": {"Cu–Cu": 2.49, "Cu–Al": 2.51, "Hf–Cu": 2.78, "Hf–Al": 2.83}, "neighbours": {"Hf1": "9 Al (4 at 2.83, 1 at 2.95 and 4 at 3.05 Å) and 3 Hf (2 at 2.96 and 1 at 3.14 Å) [cuboctahedron]", "Hf2": "6 Cu (4 at 2.78 and 2 at 2.87 Å), 6 Al (4 at 2.88 and 2 at 2.93 Å) and 1 Hf at 3.14 Å", "Cu": "4 Cu (2 at 2.49, 1 at 2.88 and 1 at 2.93 Å), 4 Al (1 at 2.51, 1 at 2.53 and 2 at 2.66 Å) and 3 Hf (2 at 2.78 and 1 at 2.87 Å)", "Al1": "6 Cu (2 at 2.51 and 4 at 2.66 Å), 3 Hf (2 at 2.93 and 1 at 2.95 Å) and 4 Al at 3.16 Å", "Al2": "1 Cu at 2.53 Å, 5 Al at 2.76 to 3.16 Å and 6 Hf (2 at 2.83, 2 at 2.88 and 2 at 3.05 Å) [cuboctahedron]"}, "lowest_mixture_of_other_formulas": [{"formula": "Hf2CuAl3", "space_group": "R-3m", "share_of_atoms": 0.678, "formation_energy_eV_per_atom": -0.502, "structure_is_from": "the Materials Project"}, {"formula": "Hf6Cu16Al7", "space_group": "Fm-3m", "share_of_atoms": 0.268, "formation_energy_eV_per_atom": -0.364, "structure_is_by_analogy": true}, {"formula": "HfCu6Al6", "space_group": "Immm", "share_of_atoms": 0.053, "formation_energy_eV_per_atom": -0.34, "structure_is_from": "Alexandria"}], "energy_above_that_mixture_meV_per_atom": 111}, "notes_on_the_results": {"notes": ["No lower state came from starting with parallel or opposed spins."]}, "run_times": {"relaxation_and_ground_state": ["The learned potential PET-MAD, first guess at the structure, which DFT may not use (14 atoms): 10 s on 4 vCPUs (AMD EPYC).", "r²SCAN single point, 5 runs (14 atoms): from 15 s (160 k-points, light settings) to 31 s (192 k-points, light settings) on 4 vCPUs (Intel Xeon), summing to 2.0 min.", "r²SCAN single point, 9 runs: from 7 s (14 atoms, 162 k-points, spin-polarised, light settings) to 84 s (28 atoms, 96 k-points, spin-polarised, light settings) on 16 vCPUs, summing to 4.0 min.", "r²SCAN relaxation, 2 runs (14 atoms): 11 s (450 k-points, 4 steps) and 14 s (160 k-points, 6 steps) on 16 vCPUs (AMD EPYC).", "r²SCAN single point with band energies (14 atoms, 240 k-points, bands at 186 k-points): 22 s on 16 vCPUs (Intel Xeon).", "r²SCAN single point with density of states (14 atoms, 100 k-points, 800-point k-mesh for the density of states): 7 s on 16 vCPUs (AMD EPYC).", "r²SCAN+SOC single point with density of states (14 atoms, 100 k-points, 800-point k-mesh for the density of states): 70 s on 16 vCPUs (Intel Xeon).", "Together these used 1.8 vCPU-hours."]}}